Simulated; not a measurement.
{"formula": "HoAu4", "space_group": "I4/m", "property": "relaxed structure and formation energy", "method": {"name": "r²SCAN", "program": "our DFT code", "known_error": "On compounds of trivalent lanthanides with 4f in the core in our tests, it missed measured volumes by 1.5% and five formation enthalpies by 0.1 eV per atom on average. Its competing phases and elements may have used one too. Put on one zero, their energies agreed within 0.13 meV per atom in nine of ten, but about one magnetic run in fifty ended in another state."}, "notes": ["A learned potential took the relaxation's first steps, and DFT finished it. No distortion of lower symmetry was looked for, except any that an order of spins or orbitals brings, so the crystal may be unstable against one.", "The values with spin–orbit coupling rest on a further run, with no atom moved. All the others leave it out. The coupling's change in the states at the Fermi level is from a coarse mesh of k-points, which in our tests left it up to 0.06 per eV per atom off.", "The hull is built from a list of measured and predicted phases of these elements, in the same method. Most of those were relaxed by a learned potential and then loosely by DFT, which in a few left the potential's cell as it was.", "The states at the Fermi level are averaged over about 0.1 eV.", "The formation energy is relative to hcp Ho (taken without spin, though weak 5d moments would lower it by about 20 meV per atom) and fcc Au.", "Our list of phases has no other structure of this formula, so none was compared.", "Ho is calculated as trivalent, with its 4f electrons held in the core, so their moment and levels are left out. Its PAW file is pslibrary's, regenerated with an added f projector that was set by agreement with VASP.", "Holding 4f in the core leaves false steps in formation energy from one lanthanide to the next. The energy above the hull mostly cancels these steps. A frozen 4f shell overstates the lanthanides' contraction. In our r²SCAN tests against measured cells, insulators' volumes were typically 2% too large with Pr or Nd and 1 to 2% too small with Dy to Tm, against 0.5% too large with Y, La or Lu.", "Its values with spin–orbit coupling are our DFT code's without it, plus the changes that VASP finds in r²SCAN, since our DFT code can't add it with our PAW files that hold 4f electrons in the core."], "structure": {"cell": {"a": 6.724, "c": 4.175}, "sites": [["Ho", "2a", 0, 0, 0], ["Au", "8h", 0.199, 0.4005, 0]], "relaxed_in": "r²SCAN", "before_relaxation": {"source": "a measured one from the Crystallography Open Database", "space_group": "I4/m", "cell": {"a": 6.653, "c": 4.174}, "sites": [["Ho", "2a", 0, 0, 0], ["Au", "8h", 0.2, 0.4, 0]]}}, "values": {"formation_energy_eV_per_atom": -0.651, "energy_above_hull_meV_per_atom": 0, "band_gap_eV": 0.0, "states_at_fermi_level_per_eV_per_atom": 0.29, "unenhanced_sommerfeld_coefficient_mJ_per_K2_per_mol_of_atoms": 0.68, "density_g_per_cm3": 16.76, "volume_Å3_per_atom": 18.88, "magnetic_order_without_4f_moments": "none", "formation_energy_with_spin_orbit_eV_per_atom": -0.647, "band_gap_with_spin_orbit_eV": 0.0, "states_at_fermi_level_with_spin_orbit_per_eV_per_atom": 0.29, "dimensions_of_bonding": 3, "is_polar": false, "nearest_neighbours_Å": {"Au–Au": 2.97, "Ho–Au": 2.98}, "neighbours": {"Ho": "12 Au (8 at 2.98 and 4 at 3.01 Å) [cuboctahedron]", "Au": "9 Au (4 at 2.97, 3 at 2.99 and 2 at 3.01 Å) and 3 Ho (2 at 2.98 and 1 at 3.01 Å) [cuboctahedron]"}, "lowest_mixture_of_other_formulas": [{"formula": "HoAu3", "space_group": "Pmmn", "share_of_atoms": 0.533, "formation_energy_eV_per_atom": -0.79, "structure_is_from": "the Materials Project"}, {"formula": "HoAu6", "space_group": "P4_2/ncm", "share_of_atoms": 0.467, "formation_energy_eV_per_atom": -0.457, "structure_is_from": "the Materials Project"}], "energy_above_that_mixture_meV_per_atom": -17}, "measured": ["Measured at an unlisted temperature: a = 6.653 Å and c = 4.174 Å (McMasters et al., Journal of the Less Common Metals, 1971; COD 1510539). The relaxed volume is 2.2% larger. In the measured cell, the relaxed fractional coordinates put every atom within 0.01 Å of its measured place.", "Measured: volume 18.48 Å³/atom (diffraction)."], "notes_on_the_results": {"notes": ["The relaxed crystal is itself among the listed phases, one from the Materials Project, and the Materials Project or the COD lists a sample in its space group.", "No lower state came from starting with parallel spins."]}, "run_times": {"relaxation_and_ground_state": ["Our DFT code, r²SCAN single point, 5 runs (5 atoms): from 6 s (96 k-points, spin-polarised) to 13 s (320 k-points, spin-polarised, light settings) on 4 vCPUs (AMD EPYC), summing to 48 s.", "Our DFT code, r²SCAN relaxation (5 atoms, 384 k-points, 5 steps): 20 s on 4 vCPUs (AMD EPYC).", "Our DFT code, r²SCAN single point with band energies (5 atoms, 500 k-points, bands at 366 k-points): 19 s on 4 vCPUs (AMD EPYC)."]}}